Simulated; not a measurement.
{"material": "PtGe₂ on GaN(000-1)", "family": "contacts to nitride semiconductors", "design": {"semiconductor": "GaN", "face": "(000-1)", "contact": "PtGe2"}, "name": "PtGe₂ on GaN(000-1)", "semiconductor": "GaN", "semiconductor_face": "(000-1)", "contact": "PtGe2", "contact_structure": "CaCl₂ type", "contact_space_group": "Pnnm", "spin": "none, so any magnetic order is left out", "terminating_element": null, "segregated_element": null, "method": "Periodic cells of alternating semiconductor and contact, each with two interfaces and its own orientation of the contact, which takes the strain. The learned potential PET-MAD chose each cell's endings and arrangement. Our DFT code then relaxed all but the semiconductor's middle in r²SCAN (PAW, 480 eV). A barrier joins r²SCAN's Fermi level to the bulk's HSE06 band edges through the electrostatic potential in that middle, with spin–orbit coupling in the valence edge. It is the named face's, and the interface energy is the mean of that face's and the opposite one's. The interface energy is against the bulk semiconductor and the strained contact, whose strain energy is the learned potential's, at the chemical potentials given, which are in the middle of any range that is left free, and against the pure element for any added atoms. That with no reservoir has each cell at the potentials that favour it least, of those that the two crystals allow. A relaxation has settled once its forces are under 0.12 eV/Å and the next step promises under 0.03 eV, or once they are under 0.35 eV/Å and two steps have gained under 0.03 eV.", "check_against_measurements": {"summary": "This method failed its comparison with measurements on such contacts. Against published electron barriers of 13 contacts on GaN and AlN, it was 1.16 eV off (root mean square), though studies of n-type and p-type layers differ by more than that among themselves. Within one study, the difference between two contacts was 1.00 eV off, which is worse than the 0.42 eV of predicting none. AlGaN₂, BN, most compounds and interface energies are unchecked. That comparison came before the search was made to favour stoichiometric faces, and a rerun of most of its cases was still worse than predicting none. The calculated gaps of GaN and AlN are 3.15 and 5.61 eV, against a measured 3.43 (Liu et al., MRS Proceedings) and 6.02 (Physical Review B 82, 075208, 2010). So these values are this method's, and aren't known to be a real contact's.", "properties": {}}, "notes": ["on this polar face the barrier is rough, as the potential's slope in the semiconductor's middle is followed in a straight line to the face", "every interface is clean and at 0 K; the search lets the outer 3 to 4 Å of each crystal mix, which for a reactive metal can take up most or all of the contact, as that may be only 11 Å thick", "the search is short and can miss the lowest arrangement, and the barriers have no image lowering or band bending", "the k-mesh is shifted to leave out the zone's centre, so states at a band's very edge aren't sampled; a negative barrier means that the Fermi level lies in the band, and its size is rough", "VASP supplied the band edges' small steps from the k-mesh to the true extrema, and the spin–orbit shift", "in choosing the cells, any more or less N than a stoichiometric face has was priced at whichever end of the semiconductor's range of chemical potentials favours it least", "the search could add or remove outer atoms, so the element that meets the contact needn't be the one that usually ends this face"], "electron_barrier_eV": 0.98, "hole_barrier_eV": 2.17, "hse06_band_gap_eV": 3.15, "interface_energy_J_per_m2": 1.45, "interface_energy_with_no_reservoir_J_per_m2": 1.65, "values_are": "means over the cells", "cells_without_a_result": 0, "barrier_standard_error_eV": 0.63, "barrier_standard_error_is": "from these cells' scatter", "chemical_potentials_against_the_elements_eV": {"Ga": -0.65, "N": -0.65, "Pt": -0.49, "Ge": -0.24}, "cells": [{"contact_face": "(001)", "contact_strains_percent": [2.5, -4.1], "area_angstrom2": 35.2, "formula": "Ga36Ge17N36Pt10", "electron_barrier_eV": 1.61, "hole_barrier_eV": 1.54, "interface_energy_J_per_m2": 1.36, "rough_electron_barrier_at_the_opposite_face_eV": 1.18, "k_mesh": [6, 4, 1], "largest_force_eV_per_angstrom": 0.063, "relaxation_settled": true, "thickest_mixed_layer_angstrom": 0.0, "contact_atoms": 27, "contact_atoms_over_3.6_angstrom_from_the_semiconductors": 17, "structure_from_the_learned_potential": {"lattice_angstrom": [[4.783, 2.761, 0.0], [-3.188, 5.523, 0.0], [-1.135, -1.514, 37.244]], "species": ["Ge", "Pt", "Ge", "Pt", "Ge", "Pt", "Pt", "Ge", "Ge", "Ga", "Ga", "Ga", "Ga", "N", "N", "N", "N", "Ga", "Ga", "Ga", "Ga", "N", "N", "N", "N", "Ga", "Ga", "Ga", "Ga", "N", "N", "N", "N", "Ga", "Ga", "Ga", "Ga", "N", "N", "N", "N", "Ga", "Ga", "Ga", "Ga", "N", "N", "N", "N", "Ga", "Ga", "Ga", "Ga", "N", "N", "N", "N", "Ga", "Ga", "Ga", "Ga", "N", "N", "N", "N", "Ga", "Ga", "Ga", "Ga", "N", "N", "N", "N", "Ga", "Ga", "Ga", "Ga", "N", "N", "N", "N", "Ge", "Ge", "Pt", "Ge", "Ge", "Pt", "Pt", "Ge", "Ge", "Ge", "Ge", "Pt", "Pt", "Ge", "Ge", "Ge", "Ge", "Pt"], "cartesian_positions_angstrom": [[0.598, 4.839, -15.795], [-1.342, 6.462, -15.663], [-0.119, 2.488, -15.464], [1.478, 7.013, -14.885], [-1.584, 5.391, -13.363], [-1.378, 2.788, -13.286], [1.407, 2.47, -13.236], [3.749, 3.052, -13.086], [1.076, 4.937, -12.974], [1.587, 2.733, -10.747], [-1.587, 2.76, -10.741], [4.766, 2.76, -10.702], [0.037, 5.501, -10.64], [-1.582, 6.413, -10.077], [0.003, 3.658, -10.044], [1.611, 6.458, -10.04], [3.166, 3.683, -10.05], [3.179, 3.683, -8.097], [1.595, 0.914, -8.097], [0.001, 3.667, -8.088], [1.602, 6.446, -8.08], [0.002, 5.516, -7.47], [-0.003, 0.004, -7.466], [1.595, 2.75, -7.464], [3.187, 5.519, -7.456], [-1.593, 2.76, -5.5], [0.0, 5.52, -5.506], [-0.001, 0.001, -5.504], [1.596, 2.758, -5.504], [1.593, 6.442, -4.875], [-1.595, 6.44, -4.874], [3.188, 3.68, -4.873], [0.002, 3.679, -4.874], [1.594, 6.443, -2.917], [-1.594, 6.443, -2.917], [3.188, 3.682, -2.917], [0.0, 3.682, -2.917], [-1.594, 2.761, -2.277], [0.0, 5.522, -2.277], [0.0, 0.0, -2.277], [1.594, 2.761, -2.277], [-1.594, 2.761, -0.32], [0.0, 5.522, -0.32], [0.0, 0.0, -0.32], [1.594, 2.761, -0.32], [1.594, 6.443, 0.32], [-1.594, 6.443, 0.32], [3.188, 3.682, 0.32], [0.0, 3.682, 0.32], [1.594, 6.443, 2.277], [-1.594, 6.443, 2.277], [3.188, 3.682, 2.277], [0.0, 3.682, 2.277], [-1.594, 2.761, 2.917], [0.0, 5.522, 2.917], [0.0, 0.0, 2.917], [1.594, 2.761, 2.917], [-1.59, 2.767, 4.869], [0.001, 5.522, 4.865], [0.001, 0.005, 4.871], [1.592, 2.763, 4.866], [1.592, 6.443, 5.496], [-1.588, 6.446, 5.51], [3.182, 3.686, 5.499], [0.004, 3.685, 5.522], [3.17, 3.686, 7.446], [1.581, 6.443, 7.442], [-1.574, 6.446, 7.466], [0.013, 3.689, 7.484], [4.775, 2.772, 8.027], [-1.601, 2.768, 8.07], [0.013, 5.526, 8.144], [1.598, 2.752, 8.139], [-0.004, 0.013, 9.95], [3.133, 5.567, 10.001], [1.59, 2.701, 10.126], [0.019, 5.57, 10.15], [3.175, 3.71, 10.638], [1.62, 6.52, 10.696], [0.003, 3.672, 10.678], [-1.63, 6.377, 10.712], [3.57, 3.847, 12.508], [-0.35, 3.488, 12.545], [-2.377, 5.047, 12.577], [1.971, 1.158, 13.99], [1.252, 6.172, 13.982], [1.619, 3.668, 14.066], [-2.373, 5.05, 15.562], [3.638, 3.851, 15.604], [-0.414, 3.48, 15.599], [1.985, 1.186, 17.07], [1.223, 6.144, 17.02], [1.614, 3.664, 17.076], [-2.37, 5.07, 18.6], [3.623, 3.851, 18.613], [-0.417, 3.482, 18.56], [1.937, 1.149, 20.277], [1.199, 6.117, 19.998], [1.605, 3.643, 20.154]]}, "structure_relaxed_in_r2scan": {"lattice_angstrom": [[4.783, 2.761, 0.0], [-3.188, 5.523, 0.0], [-0.908, -1.441, 37.122]], "species": ["Ge", "Pt", "Ge", "Pt", "Ge", "Pt", "Pt", "Ge", "Ge", "Ga", "Ga", "Ga", "Ga", "N", "N", "N", "N", "Ga", "Ga", "Ga", "Ga", "N", "N", "N", "N", "Ga", "Ga", "Ga", "Ga", "N", "N", "N", "N", "Ga", "Ga", "Ga", "Ga", "N", "N", "N", "N", "Ga", "Ga", "Ga", "Ga", "N", "N", "N", "N", "Ga", "Ga", "Ga", "Ga", "N", "N", "N", "N", "Ga", "Ga", "Ga", "Ga", "N", "N", "N", "N", "Ga", "Ga", "Ga", "Ga", "N", "N", "N", "N", "Ga", "Ga", "Ga", "Ga", "N", "N", "N", "N", "Ge", "Ge", "Pt", "Ge", "Ge", "Pt", "Pt", "Ge", "Ge", "Ge", "Ge", "Pt", "Pt", "Ge", "Ge", "Ge", "Ge", "Pt"], "cartesian_positions_angstrom": [[0.351, 4.806, -15.824], [-1.542, 6.447, -15.614], [-0.339, 2.467, -15.554], [1.372, 6.869, -14.85], [-1.76, 5.348, -13.292], [-1.424, 2.792, -13.296], [1.278, 2.52, -13.236], [3.622, 3.033, -13.222], [0.991, 5.007, -12.995], [1.627, 2.741, -10.756], [-1.538, 2.77, -10.768], [4.822, 2.758, -10.706], [0.088, 5.511, -10.653], [-1.536, 6.426, -10.077], [0.051, 3.666, -10.038], [1.663, 6.464, -10.032], [3.222, 3.685, -10.076], [3.216, 3.689, -8.112], [1.63, 0.923, -8.103], [0.033, 3.677, -8.093], [1.636, 6.456, -8.081], [0.034, 5.525, -7.468], [0.03, 0.015, -7.465], [1.63, 2.761, -7.467], [3.22, 5.522, -7.458], [-1.579, 2.761, -5.504], [0.015, 5.524, -5.508], [0.015, 0.005, -5.507], [1.612, 2.761, -5.508], [1.608, 6.446, -4.876], [-1.579, 6.444, -4.874], [3.202, 3.682, -4.872], [0.016, 3.682, -4.875], [1.594, 6.443, -2.917], [-1.594, 6.443, -2.917], [3.188, 3.682, -2.917], [0.0, 3.682, -2.917], [-1.594, 2.761, -2.277], [0.0, 5.522, -2.277], [0.0, 0.0, -2.277], [1.594, 2.761, -2.277], [-1.594, 2.761, -0.32], [0.0, 5.522, -0.32], [0.0, 0.0, -0.32], [1.594, 2.761, -0.32], [1.594, 6.443, 0.32], [-1.594, 6.443, 0.32], [3.188, 3.682, 0.32], [0.0, 3.682, 0.32], [1.594, 6.443, 2.277], [-1.594, 6.443, 2.277], [3.188, 3.682, 2.277], [0.0, 3.682, 2.277], [-1.594, 2.761, 2.917], [0.0, 5.522, 2.917], [0.0, 0.0, 2.917], [1.594, 2.761, 2.917], [-1.593, 2.764, 4.877], [-0.0, 5.518, 4.872], [-0.001, 0.002, 4.878], [1.59, 2.76, 4.873], [1.591, 6.441, 5.501], [-1.588, 6.442, 5.513], [3.18, 3.683, 5.504], [0.004, 3.682, 5.527], [3.169, 3.683, 7.458], [1.582, 6.442, 7.452], [-1.574, 6.44, 7.474], [0.016, 3.686, 7.495], [4.774, 2.771, 8.039], [-1.6, 2.767, 8.079], [0.015, 5.524, 8.152], [1.598, 2.744, 8.147], [-0.008, 0.012, 9.967], [3.137, 5.565, 10.012], [1.594, 2.682, 10.137], [0.029, 5.563, 10.166], [3.166, 3.703, 10.644], [1.631, 6.525, 10.717], [0.012, 3.665, 10.681], [-1.624, 6.356, 10.735], [3.545, 3.861, 12.523], [-0.339, 3.45, 12.552], [-2.381, 5.035, 12.597], [1.99, 1.177, 13.975], [1.224, 6.125, 13.956], [1.61, 3.649, 14.094], [-2.386, 5.033, 15.515], [3.642, 3.859, 15.54], [-0.446, 3.447, 15.531], [1.995, 1.2, 16.999], [1.169, 6.126, 16.957], [1.593, 3.662, 17.048], [-2.397, 5.06, 18.48], [3.626, 3.876, 18.51], [-0.458, 3.461, 18.463], [1.903, 1.173, 20.099], [1.172, 6.17, 19.908], [1.583, 3.663, 19.983]]}}, {"contact_face": "(100)", "contact_strains_percent": [2.5, -7.0], "area_angstrom2": 35.2, "formula": "Ga36Ge20N36Pt12", "electron_barrier_eV": 0.36, "hole_barrier_eV": 2.8, "interface_energy_J_per_m2": 1.55, "rough_electron_barrier_at_the_opposite_face_eV": 1.74, "k_mesh": [6, 4, 1], "largest_force_eV_per_angstrom": 0.064, "relaxation_settled": true, "thickest_mixed_layer_angstrom": 0.0, "contact_atoms": 32, "contact_atoms_over_3.6_angstrom_from_the_semiconductors": 22, "structure_from_the_learned_potential": {"lattice_angstrom": [[4.783, 2.761, 0.0], [-3.188, 5.523, 0.0], [2.693, -1.587, 39.205]], "species": ["Pt", "Pt", "Ge", "Ge", "Ge", "Ge", "Pt", "Pt", "Pt", "Pt", "Ga", "Ga", "Ga", "Ga", "N", "N", "N", "N", "Ga", "Ga", "Ga", "Ga", "N", "N", "N", "N", "Ga", "Ga", "Ga", "Ga", "N", "N", "N", "N", "Ga", "Ga", "Ga", "Ga", "N", "N", "N", "N", "Ga", "Ga", "Ga", "Ga", "N", "N", "N", "N", "Ga", "Ga", "Ga", "Ga", "N", "N", "N", "N", "Ga", "Ga", "Ga", "Ga", "N", "N", "N", "N", "Ga", "Ga", "Ga", "Ga", "N", "N", "N", "N", "Ga", "Ga", "Ga", "Ga", "N", "N", "N", "N", "Ge", "Ge", "Ge", "Ge", "Pt", "Pt", "Ge", "Ge", "Ge", "Ge", "Pt", "Pt", "Ge", "Ge", "Ge", "Ge", "Pt", "Pt", "Ge", "Ge", "Ge", "Ge"], "cartesian_positions_angstrom": [[-2.314, 5.228, -16.109], [0.081, 6.59, -16.109], [-1.098, 3.192, -15.206], [1.239, 4.512, -15.205], [4.03, 2.531, -14.069], [1.593, 1.123, -13.959], [2.909, 4.494, -13.315], [0.533, 3.093, -13.193], [0.478, 5.853, -13.008], [-1.947, 4.484, -12.806], [1.548, 2.791, -10.819], [-1.587, 2.782, -10.758], [-3.13, 5.457, -10.71], [-0.015, 5.517, -10.627], [3.21, 3.653, -10.18], [1.583, 0.963, -10.071], [-0.01, 3.677, -10.01], [1.601, 6.41, -9.983], [3.191, 3.67, -8.15], [1.589, 0.937, -8.102], [-0.003, 3.674, -8.071], [1.599, 6.431, -8.052], [-0.002, 0.005, -7.474], [1.606, 2.768, -7.468], [3.192, 5.494, -7.461], [-0.016, 5.522, -7.455], [-1.592, 2.751, -5.505], [-0.006, 5.522, -5.502], [-0.001, 0.003, -5.512], [1.602, 2.764, -5.51], [1.595, 6.442, -4.878], [-1.599, 6.445, -4.873], [3.191, 3.678, -4.868], [0.001, 3.678, -4.875], [1.594, 6.443, -2.917], [-1.594, 6.443, -2.917], [3.188, 3.682, -2.917], [0.0, 3.682, -2.917], [-1.594, 2.761, -2.277], [0.0, 5.522, -2.277], [0.0, 0.0, -2.277], [1.594, 2.761, -2.277], [-1.594, 2.761, -0.32], [0.0, 5.522, -0.32], [0.0, 0.0, -0.32], [1.594, 2.761, -0.32], [1.594, 6.443, 0.32], [-1.594, 6.443, 0.32], [3.188, 3.682, 0.32], [0.0, 3.682, 0.32], [1.594, 6.443, 2.277], [-1.594, 6.443, 2.277], [3.188, 3.682, 2.277], [0.0, 3.682, 2.277], [-1.594, 2.761, 2.917], [0.0, 5.522, 2.917], [0.0, 0.0, 2.917], [1.594, 2.761, 2.917], [-1.592, 2.762, 4.862], [0.002, 5.527, 4.86], [0.003, 0.001, 4.86], [1.594, 2.765, 4.862], [1.596, 6.444, 5.517], [-1.594, 6.445, 5.514], [3.192, 3.68, 5.513], [-0.001, 3.687, 5.514], [3.199, 3.678, 7.45], [-0.003, 3.696, 7.451], [1.59, 0.926, 7.452], [1.596, 6.442, 7.456], [1.593, 2.772, 8.093], [-1.589, 2.756, 8.104], [-0.007, 5.537, 8.118], [1.601, 8.276, 8.125], [1.593, 2.794, 10.02], [-1.573, 2.741, 10.035], [-0.027, 5.56, 10.057], [1.611, 8.256, 10.068], [-0.013, 3.717, 10.672], [3.205, 3.652, 10.698], [1.57, 0.975, 10.717], [1.614, 6.4, 10.72], [0.226, 3.761, 12.63], [1.668, 6.001, 12.634], [1.244, 1.245, 12.637], [3.331, 3.789, 12.689], [-1.68, 4.677, 14.013], [0.024, 7.206, 14.12], [-0.694, 2.62, 15.169], [2.001, 3.352, 15.462], [1.658, 7.049, 16.166], [-0.67, 5.643, 16.178], [2.745, 4.993, 17.309], [0.376, 3.616, 17.376], [3.989, 2.954, 18.119], [1.581, 1.53, 18.117], [-1.258, 3.641, 19.285], [1.161, 5.037, 19.3], [-2.406, 5.688, 20.171], [-0.014, 7.072, 20.152], [-0.386, 2.198, 21.126], [2.005, 3.57, 21.118], [1.608, 7.014, 22.146], [-0.793, 5.653, 22.153]]}, "structure_relaxed_in_r2scan": {"lattice_angstrom": [[4.783, 2.761, 0.0], [-3.188, 5.523, 0.0], [2.667, -1.673, 39.177]], "species": ["Pt", "Pt", "Ge", "Ge", "Ge", "Ge", "Pt", "Pt", "Pt", "Pt", "Ga", "Ga", "Ga", "Ga", "N", "N", "N", "N", "Ga", "Ga", "Ga", "Ga", "N", "N", "N", "N", "Ga", "Ga", "Ga", "Ga", "N", "N", "N", "N", "Ga", "Ga", "Ga", "Ga", "N", "N", "N", "N", "Ga", "Ga", "Ga", "Ga", "N", "N", "N", "N", "Ga", "Ga", "Ga", "Ga", "N", "N", "N", "N", "Ga", "Ga", "Ga", "Ga", "N", "N", "N", "N", "Ga", "Ga", "Ga", "Ga", "N", "N", "N", "N", "Ga", "Ga", "Ga", "Ga", "N", "N", "N", "N", "Ge", "Ge", "Ge", "Ge", "Pt", "Pt", "Ge", "Ge", "Ge", "Ge", "Pt", "Pt", "Ge", "Ge", "Ge", "Ge", "Pt", "Pt", "Ge", "Ge", "Ge", "Ge"], "cartesian_positions_angstrom": [[-2.275, 5.302, -16.142], [0.106, 6.672, -16.116], [-1.031, 3.242, -15.251], [1.281, 4.542, -15.233], [4.092, 2.59, -14.171], [1.648, 1.152, -13.995], [2.969, 4.557, -13.348], [0.595, 3.126, -13.195], [0.54, 5.928, -13.022], [-1.896, 4.519, -12.781], [1.523, 2.766, -10.819], [-1.613, 2.786, -10.778], [-3.143, 5.433, -10.712], [-0.028, 5.502, -10.667], [3.191, 3.645, -10.183], [1.572, 0.946, -10.06], [-0.028, 3.669, -10.008], [1.58, 6.394, -9.964], [3.181, 3.671, -8.17], [1.583, 0.929, -8.11], [-0.012, 3.672, -8.084], [1.588, 6.426, -8.055], [-0.014, 0.004, -7.466], [1.6, 2.766, -7.463], [3.186, 5.49, -7.45], [-0.025, 5.516, -7.438], [-1.597, 2.745, -5.508], [-0.014, 5.518, -5.501], [-0.01, 0.002, -5.517], [1.595, 2.76, -5.516], [1.591, 6.44, -4.867], [-1.604, 6.443, -4.861], [3.184, 3.674, -4.856], [-0.004, 3.674, -4.863], [1.594, 6.443, -2.917], [-1.594, 6.443, -2.917], [3.188, 3.682, -2.917], [0.0, 3.682, -2.917], [-1.594, 2.761, -2.277], [0.0, 5.522, -2.277], [0.0, 0.0, -2.277], [1.594, 2.761, -2.277], [-1.594, 2.761, -0.32], [0.0, 5.522, -0.32], [0.0, 0.0, -0.32], [1.594, 2.761, -0.32], [1.594, 6.443, 0.32], [-1.594, 6.443, 0.32], [3.188, 3.682, 0.32], [0.0, 3.682, 0.32], [1.594, 6.443, 2.277], [-1.594, 6.443, 2.277], [3.188, 3.682, 2.277], [0.0, 3.682, 2.277], [-1.594, 2.761, 2.917], [0.0, 5.522, 2.917], [0.0, 0.0, 2.917], [1.594, 2.761, 2.917], [-1.599, 2.765, 4.866], [-0.007, 5.529, 4.864], [-0.004, 0.002, 4.863], [1.588, 2.766, 4.867], [1.588, 6.446, 5.512], [-1.602, 6.448, 5.512], [3.188, 3.684, 5.508], [-0.007, 3.691, 5.509], [3.192, 3.682, 7.455], [-0.012, 3.705, 7.457], [1.58, 0.931, 7.461], [1.586, 6.449, 7.46], [1.583, 2.78, 8.079], [-1.6, 2.764, 8.089], [-0.015, 5.547, 8.114], [1.592, 8.28, 8.125], [1.582, 2.808, 10.018], [-1.589, 2.747, 10.032], [-0.038, 5.571, 10.072], [1.592, 8.264, 10.091], [-0.028, 3.726, 10.654], [3.186, 3.666, 10.695], [1.557, 0.989, 10.702], [1.605, 6.403, 10.731], [0.123, 3.697, 12.633], [1.691, 5.984, 12.663], [1.231, 1.301, 12.633], [3.351, 3.834, 12.715], [-1.732, 4.75, 14.025], [0.016, 7.19, 14.113], [-0.647, 2.627, 15.149], [2.168, 3.131, 15.75], [1.681, 7.028, 16.178], [-0.698, 5.641, 16.212], [2.794, 4.99, 17.218], [0.365, 3.622, 17.339], [4.024, 2.92, 18.089], [1.571, 1.501, 18.117], [-1.228, 3.589, 19.292], [1.189, 5.026, 19.253], [-2.377, 5.633, 20.154], [-0.011, 7.078, 20.068], [-0.371, 2.153, 21.104], [2.013, 3.586, 21.054], [1.603, 7.003, 22.101], [-0.779, 5.644, 22.09]]}}], "notes_on_the_results": {"notes": ["the search could add or remove atoms at the chemical potentials given, as if from a reservoir, and the interface energy includes what that gained; had the two crystals been their only source, with pure elements left over, the same cells would give 1.65 J/m², or less if those elements reacted in turn"]}, "run_times": ["structure search with the learned potential PET-MAD, 4 runs (99 to 175 atoms): 438 to 726 s each on 16 vCPUs (AMD EPYC).", "r²SCAN relaxation in our DFT code, 2 runs (99 to 104 atoms): 99 to 218 s each on 16 vCPUs (AMD EPYC, Intel Xeon).", "r²SCAN single point in our DFT code (99 atoms): 349 s on 16 vCPUs (AMD EPYC).", "r²SCAN single point in our DFT code (104 atoms): 135 s on 16 vCPUs (AMD EPYC)."]}